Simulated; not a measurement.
{"fragment": "Al(N(CH3)2)2Cl", "formula": "AlC4H12N2Cl", "face": "η₂-CuAl(001)", "about": "Part of a network of reactions for the thermal atomic layer deposition of CuAl on itself. The slab was cut from the crystal at rev-vdW-DF2's lattice (a = 12.064, b = 4.085, c = 6.914 Å), and is 11.3 Å thick, with its lowest 70% of atoms held and Al and Cu outermost. That cell is monoclinic, with β = 124.9°. In rev-vdW-DF2 it had the lowest surface energy of 43 endings of 6 low-index faces that aren't polar, each in its smallest cell, at chemical potentials midway between those of the film's equilibria with its two neighbouring solids. In rev-vdW-DF2's tests of this slab with Cl, CO and an adatom, a finer k-mesh than the energies' moved an energy of adsorption by up to 0.02 eV (1.6%), a wider cell (where the site was the same) by 0.01 eV (1.1%), and more held layers by 0.05 eV (3.6%), where the percentages are of those energies' mean size. The film is taken to be this form of the crystal, though it may grow in another, or be amorphous.", "method": "Plane-wave PAW DFT. rev-vdW-DF2 made the structures and vibrations, from starts that learned potentials proposed, and r²SCAN+rVV10, optB88-vdW and RPBE are single points on those structures. optB88-vdW is close kin to rev-vdW-DF2, so their agreement shows little, and RPBE has no dispersion, so it binds large fragments too weakly. A star marks what is adsorbed. Each fragment is alone in its cell on a clean face, where a film that grows is crowded and rough. Energies are electronic, with no zero-point energy unless they say so. The slab is Al60Cu55, with its lowest 80 atoms held, in a cell of 1.23 nm² by 30 Å, with a dipole correction. Its k-mesh is 2×2 shifted for structures and 3×3 shifted for energies, which are extrapolated from a Gaussian smearing of 0.2 eV. Each energy had a search for lower electronic states. rev-vdW-DF2's also tested for a magnet, and the other methods have spin only where it found one. Free molecules and solids were relaxed in rev-vdW-DF2 too, in cells and meshes of their own, and each method has one cutoff for them and the slab. Atoms count as bonded within 1.22 times the sum of their covalent radii plus 0.1 Å, and hollows of different stacking aren't told apart. Wavenumbers are with the slab held still, so by the reduced mass the stretch of a bond to one of its atoms is too low, by up to about half where that atom is much the lighter.", "search": "The learned potential PET-MAD relaxed 112 starts, which were made by docking it at random sites. It then tried 96 changes to the lowest. Another learned potential relaxed 144 more starts. DFT relaxed 5 of the proposed structures.", "known_errors": ["Against 9 binding energies of H, O and small molecules on Ru, Rh and Ir, derived from measurements, the mean absolute error was 0.33 eV (29% of the mean size) in rev-vdW-DF2, 0.49 (43%) in r²SCAN+rVV10, 0.33 (29%) in optB88-vdW and 0.29 (25%) in RPBE. In rev-vdW-DF2, all of them were too strong. RPBE's error is mostly that of NH₃ and two alkanes, which it binds too weakly or not at all. In rev-vdW-DF2, 7 differences between them of over 0.2 eV (0.61 on average) were 25% off, and 100% had the right sign. So rev-vdW-DF2 missed our pass mark (0.2 eV and 25%, with differences under 50% off and 85% right in sign). Trends between faces are barely tested. No measured case had a halogen, a precursor or a large ligand, or was on Mo or a compound.", "In all 26 whole reactions that were checked against tabulated enthalpies (of metal halides, carbonyls and RuO₄), all four methods put the way from the gaseous precursor to the film too far uphill, by a mean 1.6 to 1.9 eV a molecule (47% to 57% of the mean size). Their spread doesn't show this error, and how it's shared among the steps is unknown.", "A random 75 early fragments were searched again, about three times as hard and from another seed. In rev-vdW-DF2 that found a state over 0.1 eV lower (3% of a mean formation energy) in 6 of them, by at most 0.8 eV. The larger ones among them had had about 50 to 65 starts on PET-MAD, where later ones have 112."], "first_starts_that_became_something_else_on_PET-MAD": {"Al(N(CH3)2)2* + Cl*": 3}, "adsorption_energy_eV": {"reaction": "Al(N(CH3)2)2Cl(g) → Al(N(CH3)2)2Cl*", "rev-vdW-DF2": -3.23, "r²SCAN+rVV10": -3.37, "optB88-vdW": -3.4, "RPBE": -1.61, "range": "1.79 eV, 62% of their mean size (0.17 eV without RPBE)", "signs": "agree"}, "formation_energy_eV": {"reaction": "Al(solid) + 4 CH4(g) + 2 NH3(g) + HCl(g) → Al(N(CH3)2)2Cl* + 5.5 H2(g)", "rev-vdW-DF2": -1.05, "r²SCAN+rVV10": -0.73, "optB88-vdW": -1.54, "RPBE": 1.59, "range": "3.13 eV, 255% of their mean size (0.81 eV without RPBE)", "signs": "differ, but only by RPBE's"}, "desorption": {"about": "Whole, by detailed balance with an ideal gas, assuming that every collision sticks with no barrier, on 15 sites a nm². It may react sooner. The adsorbate's atoms vibrate harmonically on a rigid slab, with imaginary modes and those under 50 cm⁻¹ raised to that, which understates the entropy of what is loosely bound.", "°C": [200, 300, 400], "rev-vdW-DF2_zero_point_change_on_adsorbing_eV": 0.06, "free_energy_of_adsorption_at_10_Pa_eV": {"rev-vdW-DF2": [-1.61, -1.28, -0.96], "r²SCAN+rVV10": [-1.76, -1.43, -1.11], "optB88-vdW": [-1.79, -1.46, -1.14], "RPBE": [0.01, 0.34, 0.66]}, "log10_rate_constant_per_s": {"rev-vdW-DF2": [-13.3, -7.5, -3.5], "r²SCAN+rVV10": [-14.9, -8.8, -4.6], "optB88-vdW": [-15.2, -9.1, -4.8], "RPBE": [4.0, 6.8, 8.7], "range": [19.2, 15.9, 13.5], "range_without_RPBE": [1.9, 1.6, 1.3]}}, "in_rev-vdW-DF2": {"bonded": "Al to 1 Al; N to 1 Al (×2)", "bonds_to_the_slab_Å": {"Al1–Al(s)": [2.56], "N6–Al(s)": [2.01], "N15–Al(s)": [2.01]}, "own_bonds_Å": {"Al1–N6": 2.0, "C2–N6": 1.49, "N6–C7": 1.49, "Al1–N15": 2.0, "C11–N15": 1.49, "N15–C16": 1.49, "Al1–Cl20": 2.18}, "bader_charge_e": "not given, as its basins were doubtful", "work_function_eV": {"clean": 4.09, "with_it": 4.16}, "largest_move_of_a_slab_atom_Å": 0.45, "wavenumbers_cm-1": "63 72 76 102 138 153 183 184 212 220 220 240 246 265 275 282 319 349 360 436 473 477 512 514 869 872 998 1001 1076 1079 1080 1084 1141 1143 1196 1198 1376 1379 1403 1407 1419 1429 1429 1434 1438 1445 1451 1454 2894 2895 2907 2909 2963 2964 2966 2968 2994 2994 3002 3013", "poses_and_their_eV_above_it_on_the_structures_mesh": [["Al to 1 Al; N to 1 Al (×2)", 0.0], ["Al to 2 Al and 1 Cu; N to 1 Al (×2)", 0.02], ["Al to 2 Al and 1 Cu; N to 1 Al (×2)", 0.05], ["Al to 2 Al and 1 Cu; N to 1 Al (×2)", 0.25], ["Al to 3 Al and 2 Cu; N to 1 Al (×2); Cl to 1 Al", 0.26]], "structure_Å": "Al1 0.00 0.00 2.25; C2 -2.34 1.50 2.67; H3 -2.76 0.61 2.20; H4 -2.98 2.37 2.45; H5 -2.31 1.34 3.76; N6 -0.96 1.75 2.15; C7 -0.37 2.82 3.00; H8 -0.25 2.47 4.03; H9 0.61 3.12 2.60; H10 -1.02 3.71 2.99; C11 2.44 -1.32 2.67; H12 2.29 -1.39 3.76; H13 1.86 -2.13 2.19; H14 3.51 -1.47 2.45; N15 1.99 0.00 2.15; C16 2.65 1.03 3.00; H17 3.74 0.89 2.99; H18 2.29 0.96 4.04; H19 2.44 2.04 2.61; Cl20 -0.33 -0.56 4.33; Al(s) -0.81 -1.37 0.24; Al(s) -0.97 2.26 0.21; Al(s) 2.45 0.25 0.21"}, "run_times": ["a search for a fragment's poses with the learned potential PET-MAD (135 atoms): 761 s on 16 vCPUs (Intel Xeon).", "relaxations with a learned potential, and not DFT (135 atoms): 36 s on one shared H100.", "rev-vdW-DF2 relaxation of a slab, 6 runs (115 to 135 atoms): 109 to 260 s each on 16 vCPUs (AMD EPYC, Intel Xeon).", "rev-vdW-DF2 single point on a slab, with a search for lower electronic states, 4 runs (115 to 135 atoms): 36 to 867 s each on 16 vCPUs (AMD EPYC, Intel Xeon).", "r²SCAN+rVV10 single point on a slab, with a search for lower electronic states, 2 runs (115 to 135 atoms): 228 to 595 s each on 16 vCPUs (AMD EPYC, Intel Xeon).", "optB88-vdW single point on a slab, with a search for lower electronic states, 2 runs (115 to 135 atoms): 81 to 135 s each on 16 vCPUs (AMD EPYC, Intel Xeon).", "RPBE single point on a slab, with a search for lower electronic states, 2 runs (115 to 135 atoms): 83 to 85 s each on 16 vCPUs (AMD EPYC).", "rev-vdW-DF2 force constants of an adsorbate by finite differences in the DFT code, 4 runs (135 atoms): 692 to 1,590 s each on 16 vCPUs (AMD EPYC, Intel Xeon)."]}